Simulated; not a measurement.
{"formula": "CrCo2Pt9", "space_group": "P4/mmm", "property": "altermagnetism and spin splitting", "method": {"name": "r²SCAN", "program": "dft", "known_error": "Its classing of a given order agreed with a second analysis for all 137 antiferromagnets in our tests, so it is as sure as the calculated order and structure."}, "notes": ["In the calculated order, spins are opposed in all of the Co–Co pairs at 3.85 Å and in none at 3.88 Å. The real crystal's pattern can be another.", "The values leave out spin–orbit coupling.", "The remaining notes are on the crystal's structure and ground state.", "r²SCAN puts the magnetic metals Cr, Fe and Co too low in energy beside many of their compounds, so one that has been made can seem unstable, most of all where that element is among its competing phases.", "r²SCAN can give a metal moments that are too large, or that the real one lacks, and can choose the wrong order."], "values": {"is_altermagnet": false, "largest_spin_moment_within_a_sphere_μB": 3.18}, "structure": {"cell": {"a": 3.881, "c": 11.627}, "sites": [["Cr", "1a", 0, 0, 0], ["Co", "2g", 0, 0, 0.3344], ["Pt", "1c", 0.5, 0.5, 0], ["Pt", "2e", 0, 0.5, 0.5], ["Pt", "2h", 0.5, 0.5, 0.3347], ["Pt", "4i", 0, 0.5, 0.169]], "relaxed_in": "r²SCAN", "starting_structure": "a calculated one from the Alexandria database"}, "ground_state": {"method": "r²SCAN", "program": "dft", "energy_above_hull_meV_per_atom": 3, "magnetic_order": "antiferromagnetic"}, "notes_on_the_results": {"notes": ["It isn't an altermagnet, since a translation takes one spin's atoms to the other's, which makes the two spins' bands the same at every k-point. None of the orders that were searched is one."]}}